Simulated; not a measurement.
{"formula": "LaAuSi3", "space_group": "I4mm", "property": "Bader charges", "method": {"name": "r²SCAN, with Bader's analysis of the density", "program": "our DFT code", "known_error": "In our tests on over 100 crystals, our DFT code's and VASP's mean charges of an element differed by 0.01 e in the median, and by about 0.3 e at most, in perchlorates, where our DFT code's match a calculation with all the electrons."}, "notes": ["Sites are numbered by element in the order of the structure's list, and are given only where an element's atoms differ by 0.05 e or more.", "A Bader charge is not an oxidation state: in a salt it's usually smaller, and in an alloy it also counts how the atoms share the space.", "Our own script averages the atoms' charges, and gives any maximum of the density on a bond between two like atoms of a non-metal or metalloid to those atoms.", "Electrons between the atoms, as in an electride, count as an atom's unless the density has a maximum there.", "The values leave out spin–orbit coupling."], "values": {"mean_charges_e": {"La": 1.59, "Au": -1.34, "Si": -0.08}, "charges_of_unlike_sites_e": {"Si1": -0.16, "Si2": -0.04}, "mean_basin_volumes_Å3": {"La": 21.2, "Au": 24.1, "Si": 16.9}}, "structure": {"cell": {"a": 4.503, "c": 9.461}, "sites": [["La", "2a", 0, 0, 0], ["Au", "2a", 0, 0, 0.3666], ["Si", "2a", 0, 0, 0.6319], ["Si", "4b", 0, 0.5, 0.2439]], "relaxed_in": "r²SCAN", "starting_structure": "a calculated one from the Alexandria database"}, "ground_state": {"method": "r²SCAN", "program": "our DFT code", "energy_above_hull_meV_per_atom": 97, "magnetic_order": "none"}, "run_times": {"this_property": ["Our DFT code, r²SCAN single point with Bader charges (5 atoms, 972 k-points): 16 s on 4 vCPUs (AMD EPYC)."]}}